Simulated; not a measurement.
{"formula": "K3NaMn2Cl9", "space_group": "P-3m1", "property": "magnetic ordering temperature, exchange couplings and magnons", "method": {"name": "r²SCAN linear response, with a classical Monte Carlo", "program": "The DFT code and UppASD 6.0.2"}, "notes": ["These values belong to the calculated collinear order, which may well not be the real one, and another order would have others.", "The spins are turned slightly, with all the electrons free to relax, and the energy is mapped on E = −Σ J e·e over pairs of unit vectors, so a positive J favours parallel spins.", "The response leaves out the U with which the crystal was relaxed.", "The Curie–Weiss temperature is much rougher than an ordering temperature, and can have the wrong sign where couplings compete.", "A coupling's neighbours are the number of such pairs that an atom of its first site has, on average.", "The remaining notes are on the crystal's structure and ground state.", "r²SCAN+U+rVV10 can choose the wrong magnetic order, or give one to a crystal that really has none."], "caution": "Some of these results are doubtful; see the notes after them.", "structure": {"cell": {"a": 7.042, "c": 8.731}, "sites": [["K", "1a", 0, 0, 0], ["K", "2d", "1/3", "2/3", 0.3476], ["Na", "1b", 0, 0, 0.5], ["Mn", "2d", "1/3", "2/3", 0.8341], ["Cl", "3e", 0.5, 0, 0], ["Cl", "6i", 0.1713, 0.8287, 0.6815]], "relaxed_in": "r²SCAN+U+rVV10 (U = 1.7 eV on Mn)", "starting_structure": "a calculated one from the Alexandria database"}, "values": {"curie_temperature_K": 231, "mean_field_temperature_K": 455, "curie_weiss_temperature_K": 455, "model_keeps_the_order": true, "magnon_bandwidth_meV": 91, "spin_wave_stiffness_meV_Å2": 111, "exchange_stiffness_pJ_per_m": 1.1, "mean_spins_with_what_they_induce_μB": {"Mn": 4.5}, "chief_couplings": [{"pair": "Mn–Mn", "distance_Å": 4.99, "neighbours": 3, "J_meV": 34.4}, {"pair": "Mn–Mn", "distance_Å": 7.04, "neighbours": 6, "J_meV": 2.5}, {"pair": "Mn–Mn", "distance_Å": 7.11, "neighbours": 3, "J_meV": 0.6}]}, "ground_state": {"method": "r²SCAN+U+rVV10", "program": "dft", "energy_above_hull_meV_per_atom": 32, "magnetic_order": "ferromagnetic", "kind_of_order_is_decided_in_this_method": false}, "notes_on_the_results": {"notes": ["An oxide or a halide without a gap is often a false metal, whose couplings can be far from the real crystal's.", "In this calculation it is a metal.", "All of one atom's couplings add up to: Mn +118 meV. The model fades them out between 12 and 24 Å, and each sum is of the faded ones, though the chief couplings are given whole.", "In the model this order is stable against every small turn, so no spiral, canting or other order lies lower.", "The magnons are from linear spin-wave theory without anisotropy. Their stiffness is the geometric mean of three principal values that run from 22 to 250 meV Å². The higher magnons would be broadened by the electrons' spin flips.", "The response is on a k-mesh of 288 points, with a smearing of 0.1 eV.", "A metal's distant couplings converge slowly. In our test on 142 metals of up to 16 atoms, by the force theorem, a k-mesh 1.5 times as fine, with the couplings faded out by 36 Å, changed the mean-field temperature by a median 1%. It changed those stiffnesses and magnon speeds that we would give as values by a median 3%, and one in ten by over 14%, and it reversed the order's stability against small turns in 9 of the metals.", "The remaining notes are on the crystal's structure and ground state.", "The magnetic order is undecided, since the lowest states are too close to rank with confidence.", "The Mn ions lie on a symmetry axis and, by a rough count from the net moment, may have their d level partly filled, and no run started from a Jahn–Teller distortion that alternates from ion to ion. So r²SCAN+U+rVV10 could have missed a gap that needs such a distortion, or an order of the orbitals or charges.", "The ground state's Fermi level lies about 0.2 eV below a gap of about 3.1 eV, with 1 hole between them for every 15 atoms.", "The crystal comes out as a metal with its U, which suits insulators: a U favours moments, and an order of charges or orbitals that would open a gap can be missed."]}, "run_times": {"this_property": ["r²SCAN single point (15 atoms, 48 k-points, spin-polarised, light settings): 38 s on 4 vCPUs (Intel Xeon).", "r²SCAN single point with exchange couplings (15 atoms, 288 k-points, spin-polarised): 7.3 min on 4 vCPUs (Intel Xeon).", "UppASD, classical Heisenberg Monte Carlo temperature scan with the model's ground state and spin waves (2 spins and 304 couplings per cell, supercells of some thousands of spins): 2.1 min on 2 vCPUs (AMD EPYC).", "Together these used 36 vCPU-minutes."]}}